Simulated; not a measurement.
{"series": "AlN with n Lu on cation sites, in a cell of 48 formula units, as a film at -1% strain", "what_changes": "the number n", "about": "These values are gathered from the members' own records, and the series may have further members that aren't given here. A pair of members is compared in the methods that have both. The methods disagree on it if two put it in opposite orders, each by more than any stated margin, and it's otherwise too close to tell if one is within that margin. Signs are counted likewise. A percentage is null where the mean size is within the margin. Agreement between methods doesn't show that they're right.", "quantities": [{"quantity": "the wurtzite phase's gap, in eV", "methods_and_checks": ["DFT, from structures that the learned potential PET-MAD proposed. Each semilocal functional has its own relaxations, and any other method is a single point on those of r²SCAN+rVV10. A film is a bulk cell, strained from its own composition's stress-free wurtzite phase. The gap counts a defect's level. The nearest checks against measurements follow. The HSE06 gap, against AlScN, AlBN, AlYN and ZnMgO films: 12% off on 13 values (mark 10%); the changes are 39% off; 7 of 8 go the right way. This missed our marks."], "members": [{"member": "n = 0 (Al48N48)", "r²SCAN+rVV10": 5.11, "r²SCAN": 5.12, "PBEsol": 4.32, "LDA": 4.63, "HSE06": 5.85, "G₀W₀@r²SCAN": 6.65}, {"member": "n = 4 (Al44Lu4N48)", "r²SCAN+rVV10": 4.5, "r²SCAN": 4.51, "PBEsol": 3.79, "LDA": 4.05, "HSE06": 5.27}, {"member": "n = 8 (Al40Lu8N48)", "r²SCAN+rVV10": 4.22, "r²SCAN": 4.23, "PBEsol": 3.57, "LDA": 3.81, "HSE06": 4.98}, {"member": "n = 16 (Al32Lu16N48)", "r²SCAN+rVV10": 3.61, "r²SCAN": 3.63, "PBEsol": 3.07, "LDA": 3.2, "HSE06": 4.35}], "agreement": {"margin": 0.03, "all methods": {"on_each_member's_sign": {"agree": 4, "disagree": 0}, "on_each_pair's_order": {"agree": 6, "disagree": 0}}, "r²SCAN against r²SCAN+rVV10": {"on_each_member's_sign": {"agree": 4, "disagree": 0}, "on_each_pair's_order": {"agree": 6, "disagree": 0}, "mean_difference": 0.0125, "mean_absolute_difference_as_percent_of_the_mean_size": 0.3, "mean_absolute_difference_in_changes_between_members_as_percent_of_their_mean_size": 0.6}, "PBEsol against r²SCAN+rVV10": {"on_each_member's_sign": {"agree": 4, "disagree": 0}, "on_each_pair's_order": {"agree": 6, "disagree": 0}, "mean_difference": -0.672, "mean_absolute_difference_as_percent_of_the_mean_size": 15.4, "mean_absolute_difference_in_changes_between_members_as_percent_of_their_mean_size": 16.9}, "LDA against r²SCAN+rVV10": {"on_each_member's_sign": {"agree": 4, "disagree": 0}, "on_each_pair's_order": {"agree": 6, "disagree": 0}, "mean_difference": -0.438, "mean_absolute_difference_as_percent_of_the_mean_size": 10.0, "mean_absolute_difference_in_changes_between_members_as_percent_of_their_mean_size": 5.2}, "HSE06 against r²SCAN+rVV10": {"on_each_member's_sign": {"agree": 4, "disagree": 0}, "on_each_pair's_order": {"agree": 6, "disagree": 0}, "mean_difference": 0.752, "mean_absolute_difference_as_percent_of_the_mean_size": 17.3, "mean_absolute_difference_in_changes_between_members_as_percent_of_their_mean_size": 2.3}}}, {"quantity": "the barrier to uniform reversal by the layered hexagonal structure, in meV per formula unit", "methods_and_checks": ["DFT, from structures that the learned potential PET-MAD proposed. Each semilocal functional has its own relaxations, and any other method is a single point on those of r²SCAN+rVV10. A film is a bulk cell, strained from its own composition's stress-free wurtzite phase. A barrier is its top over the starting state, so it leaves out the larger climb from any lower structure on the way. Barriers have no measured values. The nearest checks against measurements follow, for r²SCAN+rVV10. The steepest slope of a uniform reversal's energy against its polarisation, in stress-free cells, against alloy films' coercive fields: 4.0 times as large on 9 values (mark 50%). This missed our marks. In clamped AlScN it's 6 times. Films switch by nuclei and moving walls. That slope's relative changes, against those of coercive fields: the changes are 39% off; 12 of 14 go the right way. This met our marks."], "members": [{"member": "n = 0 (Al48N48)", "r²SCAN+rVV10": 519.0, "r²SCAN": 522.8, "PBEsol": 478.8, "LDA": 490.9, "HSE06": 514.1, "RPA@r²SCAN": 517.4}, {"member": "n = 4 (Al44Lu4N48)", "r²SCAN+rVV10": 481.6, "r²SCAN": 485.0, "PBEsol": 440.1, "LDA": 450.8, "HSE06": 481.3}, {"member": "n = 8 (Al40Lu8N48)", "r²SCAN+rVV10": 456.0, "r²SCAN": 459.3, "PBEsol": 413.8, "LDA": 422.9, "HSE06": 460.2}, {"member": "n = 16 (Al32Lu16N48)", "r²SCAN+rVV10": 384.9, "r²SCAN": 389.3, "PBEsol": 346.7, "LDA": 353.4, "HSE06": 397.7}], "agreement": {"margin": 2.0, "all methods": {"on_each_member's_sign": {"agree": 4, "disagree": 0}, "on_each_pair's_order": {"agree": 6, "disagree": 0}}, "r²SCAN against r²SCAN+rVV10": {"on_each_member's_sign": {"agree": 4, "disagree": 0}, "on_each_pair's_order": {"agree": 6, "disagree": 0}, "mean_difference": 3.72, "mean_absolute_difference_as_percent_of_the_mean_size": 0.8, "mean_absolute_difference_in_changes_between_members_as_percent_of_their_mean_size": 0.9}, "PBEsol against r²SCAN+rVV10": {"on_each_member's_sign": {"agree": 4, "disagree": 0}, "on_each_pair's_order": {"agree": 6, "disagree": 0}, "mean_difference": -40.5, "mean_absolute_difference_as_percent_of_the_mean_size": 8.8, "mean_absolute_difference_in_changes_between_members_as_percent_of_their_mean_size": 3.1}, "LDA against r²SCAN+rVV10": {"on_each_member's_sign": {"agree": 4, "disagree": 0}, "on_each_pair's_order": {"agree": 6, "disagree": 0}, "mean_difference": -30.9, "mean_absolute_difference_as_percent_of_the_mean_size": 6.7, "mean_absolute_difference_in_changes_between_members_as_percent_of_their_mean_size": 3.7}, "HSE06 against r²SCAN+rVV10": {"on_each_member's_sign": {"agree": 4, "disagree": 0}, "on_each_pair's_order": {"agree": 6, "disagree": 0}, "mean_difference": 2.95, "mean_absolute_difference_as_percent_of_the_mean_size": 1.2, "mean_absolute_difference_in_changes_between_members_as_percent_of_their_mean_size": 13.5}}}, {"quantity": "the barrier on the lowest free path found, in meV per formula unit", "methods_and_checks": ["DFT, from structures that the learned potential PET-MAD proposed. Each semilocal functional has its own relaxations, and any other method is a single point on those of r²SCAN+rVV10. A film is a bulk cell, strained from its own composition's stress-free wurtzite phase. A barrier is its top over the starting state, so it leaves out the larger climb from any lower structure on the way. On a free path the rows of atoms needn't reverse in step, so its barrier depends on the cell's size. The main method is r²SCAN+rVV10. The other methods have only the saddle that is highest in the main one. Barriers have no measured values. The nearest checks against measurements follow, for r²SCAN+rVV10. The steepest slope of a uniform reversal's energy against its polarisation, in stress-free cells, against alloy films' coercive fields: 4.0 times as large on 9 values (mark 50%). This missed our marks. In clamped AlScN it's 6 times. Films switch by nuclei and moving walls. That slope's relative changes, against those of coercive fields: the changes are 39% off; 12 of 14 go the right way. This met our marks."], "members": [{"member": "n = 0 (Al48N48)", "r²SCAN+rVV10": 101.4, "r²SCAN": 97.4, "PBEsol": 99.2, "LDA": 103.2, "HSE06": 98.3}, {"member": "n = 4 (Al44Lu4N48)", "r²SCAN+rVV10": 80.8, "r²SCAN": 76.3, "PBEsol": 79.7, "LDA": 83.6, "HSE06": 76.0}, {"member": "n = 8 (Al40Lu8N48)", "r²SCAN+rVV10": 74.8, "r²SCAN": 69.3, "PBEsol": 74.3, "LDA": 78.6, "HSE06": 66.2}, {"member": "n = 16 (Al32Lu16N48)", "r²SCAN+rVV10": 53.4, "r²SCAN": 49.3, "PBEsol": 52.8, "LDA": 56.6, "HSE06": 43.0}], "agreement": {"margin": 2.0, "all methods": {"on_each_member's_sign": {"agree": 4, "disagree": 0}, "on_each_pair's_order": {"agree": 6, "disagree": 0}}, "r²SCAN against r²SCAN+rVV10": {"on_each_member's_sign": {"agree": 4, "disagree": 0}, "on_each_pair's_order": {"agree": 6, "disagree": 0}, "mean_difference": -4.53, "mean_absolute_difference_as_percent_of_the_mean_size": 5.8, "mean_absolute_difference_in_changes_between_members_as_percent_of_their_mean_size": 3.3}, "PBEsol against r²SCAN+rVV10": {"on_each_member's_sign": {"agree": 4, "disagree": 0}, "on_each_pair's_order": {"agree": 6, "disagree": 0}, "mean_difference": -1.1, "mean_absolute_difference_as_percent_of_the_mean_size": 1.4, "mean_absolute_difference_in_changes_between_members_as_percent_of_their_mean_size": 3.7}, "LDA against r²SCAN+rVV10": {"on_each_member's_sign": {"agree": 4, "disagree": 0}, "on_each_pair's_order": {"agree": 6, "disagree": 0}, "mean_difference": 2.9, "mean_absolute_difference_as_percent_of_the_mean_size": 3.7, "mean_absolute_difference_in_changes_between_members_as_percent_of_their_mean_size": 4.3}, "HSE06 against r²SCAN+rVV10": {"on_each_member's_sign": {"agree": 4, "disagree": 0}, "on_each_pair's_order": {"agree": 6, "disagree": 0}, "mean_difference": -6.72, "mean_absolute_difference_as_percent_of_the_mean_size": 8.7, "mean_absolute_difference_in_changes_between_members_as_percent_of_their_mean_size": 17.1}}}, {"quantity": "the polarisation that reverses by the layered hexagonal structure, in μC/cm²", "methods_and_checks": ["DFT, from structures that the learned potential PET-MAD proposed. Each semilocal functional has its own relaxations, and any other method is a single point on those of r²SCAN+rVV10. A film is a bulk cell, strained from its own composition's stress-free wurtzite phase. The nearest checks against measurements follow, for r²SCAN+rVV10. The polarisation, against the remanent one of AlScN, AlBN, AlYN, AlGdN, GaScN and ZnMgO films: 7% off on 15 values (mark 10%); the changes are 37% off; 6 of 6 go the right way. This met our marks."], "members": [{"member": "n = 0 (Al48N48)", "r²SCAN+rVV10": 139.8, "r²SCAN": 139.5, "PBEsol": 138.8, "LDA": 141.1}, {"member": "n = 4 (Al44Lu4N48)", "r²SCAN+rVV10": 133.2, "r²SCAN": 133.0, "PBEsol": 132.3, "LDA": 134.5}, {"member": "n = 8 (Al40Lu8N48)", "r²SCAN+rVV10": 127.3, "r²SCAN": 127.0, "PBEsol": 126.4, "LDA": 128.4}, {"member": "n = 16 (Al32Lu16N48)", "r²SCAN+rVV10": 115.1, "r²SCAN": 115.1, "PBEsol": 114.2, "LDA": 115.8}], "agreement": {"margin": 0.3, "all methods": {"on_each_member's_sign": {"agree": 4, "disagree": 0}, "on_each_pair's_order": {"agree": 6, "disagree": 0}}, "r²SCAN against r²SCAN+rVV10": {"on_each_member's_sign": {"agree": 4, "disagree": 0}, "on_each_pair's_order": {"agree": 6, "disagree": 0}, "mean_difference": -0.2, "mean_absolute_difference_as_percent_of_the_mean_size": 0.2, "mean_absolute_difference_in_changes_between_members_as_percent_of_their_mean_size": 1.3}, "PBEsol against r²SCAN+rVV10": {"on_each_member's_sign": {"agree": 4, "disagree": 0}, "on_each_pair's_order": {"agree": 6, "disagree": 0}, "mean_difference": -0.925, "mean_absolute_difference_as_percent_of_the_mean_size": 0.7, "mean_absolute_difference_in_changes_between_members_as_percent_of_their_mean_size": 0.4}, "LDA against r²SCAN+rVV10": {"on_each_member's_sign": {"agree": 4, "disagree": 0}, "on_each_pair's_order": {"agree": 6, "disagree": 0}, "mean_difference": 1.1, "mean_absolute_difference_as_percent_of_the_mean_size": 0.9, "mean_absolute_difference_in_changes_between_members_as_percent_of_their_mean_size": 2.5}}}]}